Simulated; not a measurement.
{"formula": "DyBi2O4I", "space_group": "P4/mmm", "property": "point defect", "of": {"defect": "Dy vacancy"}, "method": {"name": "DD-RSH-CAM supercell at one k-point, with the atoms held where r²SCAN left them after a search in PBEsol, and corrected for its size", "program": "VASP 6.6.1, with our DFT code for the band gap and the permittivities, and pydefect 0.10.1 for the correction"}, "notes": ["Charges from +1 to −3 were calculated, in a supercell of 64 atoms whose images lie 11.1 Å apart. There, at one mean-value k-point, away from Γ, VASP relaxed 24 defect structures with PBEsol, and then, with r²SCAN, the best at each charge that the defect held. A relaxation stops, often at its first step in the second functional, once it is predicted to gain under 4 meV more in the first or 8 meV in the second, and that gain is counted. One that runs out of steps may have up to 50 meV left. The size correction (after Kumagai and Oba) uses a static permittivity of 18 to 29 by axis.", "At a charge of −1 or above, the vacancy's holes can bond the anions around it in many ways. So further starting structures brought those anions together, or moved one towards the empty site. The most promising new structures, if any, were also relaxed in r²SCAN, and count where it finds them clearly lower. A still lower one isn't ruled out.", "Each charge's spin was chosen at a k-point that splits degenerate levels, and in PBEsol unless another came close there, so a higher one may be the true one.", "In our tests on nine oxides of Zn, Cd or main-group metals, DD-RSH-CAM's gap was always wider than the measured one, by 0.7 eV on average. So this gap may be too wide, and levels may lie nearer one edge or both than is given.", "The remaining notes are on the crystal's structure and ground state.", "Dy is calculated as trivalent, with its 4f electrons held in the core, so their moment and levels are left out. Its PAW file is pslibrary's, regenerated with an added f projector that was set by agreement with VASP.", "The gap in r²SCAN is typically 20 to 30% too narrow, by our tests.", "With spin–orbit coupling a gap in r²SCAN is usually too narrow, so it needn't be nearer the real one than the gap without.", "The ground state's values with spin–orbit coupling are our DFT code's without it, plus the changes that VASP finds in r²SCAN, since our DFT code can't add it with our PAW files that hold 4f electrons in the core."], "caution": "Some of these results are doubtful; see the notes after them.", "values": {"host_band_gap_eV": 2.6, "stable_charges": [1, -3], "further_charges_may_be_stable": true, "transition_levels": [{"charges": "+1/-3", "above_valence_band_eV": 0.61, "below_conduction_band_eV": 1.99}]}, "structure": {"cell": {"a": 3.907, "c": 9.677}, "sites": [["Dy", "1a", 0, 0, 0], ["Bi", "2h", 0.5, 0.5, 0.2543], ["O", "4i", 0, 0.5, 0.1414], ["I", "1b", 0, 0, 0.5]], "relaxed_in": "r²SCAN", "starting_structure": "a measured one from the Crystallography Open Database"}, "ground_state": {"method": "r²SCAN", "program": "our DFT code", "energy_above_hull_meV_per_atom": 0, "magnetic_order_without_4f_moments": "none"}, "notes_on_the_results": {"notes": ["VASP then ran DD-RSH-CAM on five of the defect's structures and on the perfect cell, with the atoms held. Those are the states that were stable in r²SCAN or might become so, and the hybrid hasn't tested any other charge. The valence-band top is the perfect cell's highest level, moved by r²SCAN's step from its k-point to the true top, and the gap of 2.6 eV is DD-RSH-CAM's by our DFT code. These values leave out spin–orbit coupling, which narrows the ground state's gap by 0.36 eV. The 4f electrons of Dy are held in the core, so any band edge, level or trapping that they would bring is left out. DD-RSH-CAM's share of exact exchange falls from 100% at short range to 17% at long range, which is the inverse of the crystal's electronic permittivity, and is half way between at 0.4 Å.", "As the Fermi level rises through the gap, the defect's charge goes from +1 to −3. (+1/−3) lies 0.61 eV above the valence-band top and 1.99 eV below the conduction-band bottom. It takes more than one electron at once, but there the charge 0 lies 0.05 eV higher, −1 lies 0.08 eV higher and −2 lies 0.09 eV higher, so near that a negative U isn't shown.", "Counting from the valence-band top, the study from r²SCAN's energies, in HSE06's gap of 2.2 eV, has (+1/−2) unsettled at 0.20 eV; (−2/−3) at 0.50 eV. That puts (−2/−3) 1.67 eV below HSE06's conduction-band bottom. That study's energy at a charge of −2 isn't plain r²SCAN's, whose self-interaction tends to spread a carrier. The trapped hole's energy is taken from its orbital, as calculated in the same structure without that carrier. Not all of that study's levels are settled.", "At a charge of −3, its 8 nearest O (at first 2.39 Å away) move about 0.2 Å outwards. At a charge of +1, with two unpaired electrons and 88% of the atoms' spin on two O, its 8 nearest O (at first 2.39 Å away) move by up to 0.2 Å outwards and 0.8 Å inwards, and two O have formed a bond of 1.24 Å.", "At a charge of +1, DD-RSH-CAM leaves a force of 3.5 eV/Å, net of any in the perfect cell, on an atom, so that state might gain up to some tenths of an eV by relaxing. With self-interaction taken out, the study in r²SCAN traps a hole 0.50 eV from the valence-band top, at a charge of −2. Methods can differ by half an eV or more on such a carrier, even on one structure.", "The study in r²SCAN has these doubts, which the hybrid hasn't tested. With the Fermi level at the valence-band top, Bi on Dy's site and a distant vacancy of Bi together cost 2.1 eV less, so there this vacancy may turn into such a pair.", "The remaining notes are on the crystal's structure and ground state.", "The ground state's band edges weren't searched for again with spin–orbit coupling, so its gap with that may be too wide."], "on_the_method": {"known_error": "This sort of defect wasn't checked systematically, but donors' levels deeper than 0.1 eV were 0.4 eV from measured ones on average, and anion vacancies' 0.2 eV."}}, "run_times": {"this_property": ["Our DFT code, r²SCAN DFPT permittivity and Born charges with their ground state (8 atoms, 100 k-points, 400-point k-mesh for the field's response in a reduced basis, 864-point k-mesh for the sum of the electric susceptibility): 2.3 min on 4 vCPUs (AMD EPYC).", "Our DFT code, RPA@r²SCAN dielectric matrix at one q-point with its ground state (8 atoms, 4 k-points, 1,326 empty bands, 150 eV screening cutoff): 19 s on 16 vCPUs (AMD EPYC).", "Our DFT code, DD-RSH-CAM single point (8 atoms, 64 k-points): 25 s on 16 vCPUs (AMD EPYC).", "Our DFT code, DD-RSH-CAM's screened stand-in single point with band energies (8 atoms, 64 k-points, bands at 1 k-point): 40 s on 16 vCPUs (AMD EPYC).", "Our DFT code, r²SCAN single point, 2 runs (8 atoms): 6 s (64 k-points) and 8 s (256 k-points) on 4 vCPUs (AMD EPYC).", "Our DFT code, HSE06 single point with band energies (8 atoms, 64 k-points, bands at 1 k-point): 21 s on 16 vCPUs (AMD EPYC).", "Our DFT code, r²SCAN single point with band energies (8 atoms, 128 k-points, bands at 4 k-points): 7 s on 4 vCPUs (AMD EPYC).", "Our DFT code, r²SCAN DFPT Γ-point phonons, permittivity and Born charges with their ground state (8 atoms, 100 k-points, 400-point k-mesh for the field's response in a reduced basis, 864-point k-mesh for the sum of the electric susceptibility): 1.9 min on 16 vCPUs (AMD EPYC).", "pydefect, finite-size charge corrections, 36 runs: 2 to 4 s each on 4 vCPUs, summing to 85 s.", "Its runs, timed or not, include those on the perfect crystal, and the semilocal search for the defect's structures."]}}